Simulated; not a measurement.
{"formula": "SrMg3Al8", "space_group": "P3m1", "property": "plasma frequency and Fermi velocity", "method": {"name": "r²SCAN", "program": "The DFT code and BoltzTraP2 26.3.1", "known_error": "In our tests on 28 metals, its plasma frequencies missed the measured ones by 13% in the median and were mostly too high, most of all in the magnets Fe and FeSn, at 1.7 and 2.6 times the measured."}, "notes": ["BoltzTraP2 interpolated the bands from 1939 irreducible k-points. The sums over the Fermi surface are at 300 K, without spin–orbit coupling. The plasma frequency is Drude's, unscreened. All electrons are taken to have one mean free path λ, which isn't calculated. Correlations that make electrons heavier are left out."], "values": {"plasma_frequency_eV": 5.22, "rms_fermi_velocity_1e5_m_per_s": 7.12, "resistivity_times_mean_free_path_1e-16_ohm_m2": 13.8, "lowest_plasma_frequency_eV": 4.35, "highest_plasma_frequency_eV": 5.61, "resistivity_times_mean_free_path_along_best_axis_1e-16_ohm_m2": 12.0, "resistivity_times_mean_free_path_along_worst_axis_1e-16_ohm_m2": 19.8}, "structure": {"cell": {"a": 5.498, "c": 9.052}, "sites": [["Sr", "1a", 0, 0, 0], ["Mg", "1a", 0, 0, 0.38], ["Mg", "1b", "1/3", "2/3", 0.4989], ["Mg", "1b", "1/3", "2/3", 0.8495], ["Al", "1c", "2/3", "1/3", 0.4421], ["Al", "1c", "2/3", "1/3", 0.934], ["Al", "3d", 0.4973, 0.5027, 0.1992], ["Al", "3d", 0.8365, 0.1635, 0.6783]], "relaxed_in": "r²SCAN", "starting_structure": "a calculated one from the Alexandria database"}, "ground_state": {"method": "r²SCAN", "program": "dft", "energy_above_hull_meV_per_atom": 58, "magnetic_order": "none"}, "notes_on_the_results": {"notes": ["The plasma frequency is 5.61 eV in the ab plane and 4.35 along c, with a root mean square of 5.22. On their own k-mesh, these sums have 0.41 states per eV and atom at the Fermi level.", "The resistivity times λ is 12.0 × 10⁻¹⁶ Ω m² in the ab plane and 19.8 along c, with a harmonic mean of 13.8."]}, "run_times": {"this_property": ["r²SCAN single point with band energies, 9 runs (12 atoms, 240 k-points): from 7 s (bands at 44 k-points) to 49 s (bands at 1,939 k-points) on 16 vCPUs (AMD EPYC), summing to 3.0 min.", "BoltzTraP2, band interpolation and Boltzmann transport, 5 runs (12 atoms, 8 bands): from 8 s (44 irreducible k-points) to 42 s (1,939 irreducible k-points) on 4 vCPUs (AMD EPYC), summing to 91 s.", "Together these used 54 vCPU-minutes."]}}